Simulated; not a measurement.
{"formula": "TaNb2B6", "space_group": "P6/mmm", "property": "electric field gradients and quadrupole couplings", "method": {"name": "r²SCAN", "program": "dft", "known_error": "In our tests on 74 crystals, 83 quadrupole couplings of various elements lay typically 10% from the measured ones, and within 25% four times in five, though small ones can be far off."}, "notes": ["The gradients are for atoms at rest. Vzz is the tensor's principal value of largest size. A coupling is the size of eQVzz/h, for the isotope's tabulated quadrupole moment Q (Stone, IAEA, INDC(NDS)-0833, 2021). A site's number counts its element's sites in the structure's order.", "Spin–orbit coupling is left out, which can move the gradients at and beside Ta. In our tests it moved some heavy elements' by next to nothing, and Bi's in Bi₂Se₃ by over half."], "caution": "Some of these results are doubtful; see the notes after them.", "structure": {"cell": {"a": 3.097, "c": 9.962}, "sites": [["Ta", "1a", 0, 0, 0], ["Nb", "2e", 0, 0, 0.332], ["B", "2d", "1/3", "2/3", 0.5], ["B", "4h", "1/3", "2/3", 0.1649]], "relaxed_in": "r²SCAN", "starting_structure": "a calculated one, made by putting other elements into a structure from the Materials Project or the Crystallography Open Database and relaxing it with the learned potential PET-OMat"}, "values": {"sites": {"Ta": {"Vzz_1e21_V_per_m2": 9.35, "asymmetry": 0.0, "isotope": "181Ta", "quadrupole_coupling_size_MHz": 716, "highest_NQR_line_MHz": 154}, "Nb": {"Vzz_1e21_V_per_m2": 4.77, "asymmetry": 0.0, "isotope": "93Nb", "quadrupole_coupling_size_MHz": 36.9, "highest_NQR_line_MHz": 6.15}, "B1": {"Vzz_1e21_V_per_m2": 0.11, "asymmetry": 0.0, "Vzz_axis": "along c", "isotope": "11B", "quadrupole_coupling_size_MHz": 0.105, "highest_NQR_line_MHz": 0.052}, "B2": {"Vzz_1e21_V_per_m2": 0.05, "asymmetry": 0.0, "Vzz_axis": "along c", "isotope": "11B", "quadrupole_coupling_size_MHz": 0.045, "highest_NQR_line_MHz": 0.023}}}, "ground_state": {"method": "r²SCAN", "program": "dft", "energy_above_hull_meV_per_atom": 24, "magnetic_order": "none"}, "notes_on_the_results": {"notes": ["By Löwdin's projections, B1's p orbital along the axis of Vzz holds 0.90 electrons, and the two across it 0.84 each on average; B2's p orbital along the axis of Vzz holds 0.91 electrons, and the two across it 0.85 each on average. These counts move charge from anions to cations, so they compare only between sites with like neighbours, and to about 0.03 electron. In our tests an imbalance of under 0.2 electron followed the gradient poorly.", "At Ta and Nb, a coarser mesh of k-points may change the gradient by up to a quarter, or by 0.04 × 10²¹ V/m² where it is small."]}, "run_times": {"this_property": ["r²SCAN single point with electric field gradients (9 atoms, 6,084 k-points): 8 s on 16 vCPUs (AMD EPYC).", "r²SCAN single point with electric field gradients (9 atoms, 3,087 k-points): 12 s on 4 vCPUs (AMD EPYC).", "r²SCAN single point (9 atoms, 1,280 k-points): 6 s on 4 vCPUs (AMD EPYC).", "Together these used 3.3 vCPU-minutes."]}}